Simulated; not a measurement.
{"formula": "Mo6SbS8", "space_group": "R-3", "property": "surface energy and work function", "of": {"face": "(0 1 -1 2)", "termination": "S, with half a plane of S at 0.11 Å and Mo at 0.78 Å beneath it as cut"}, "method": {"name": "r²SCAN on a slab", "program": "dft", "known_error": "In our r²SCAN tests, work functions were 0.2 eV too low on average and up to 0.7 (37 faces of 16 crystals), and five elements' mean surface energies within 21% of measurement; compounds' are untested."}, "notes": ["The surface stress is rough: in our test on one face of a metal, it went from 0.8 to 1.9 N/m with the mesh and the thickness.", "The cut isn't flat, but goes round some atoms.", "The cut breaks 6.6 Mo–S (2.57 Å), 3.3 Mo–Mo (3.25 Å) and 3.3 Sb–S (2.66 Å) bonds per nm², besides 3.3 Sb–S (3.07 Å) contacts, for the two new faces together.", "The slab is bare and stoichiometric. A learned potential (PET-OMat) chose its cut and starting positions, from which r²SCAN relaxed it. A reconstruction may have been missed, and no other thickness was tried.", "The values leave out spin–orbit coupling."], "values": {"surface_energy_J_per_m2": 0.5, "work_function_eV": 5.19, "tensile_surface_stress_averaged_over_directions_N_per_m": -0.2, "outer_atoms_move_out_from_slab_middle_A": {"S": 0.11}}, "structure": {"cell": {"a": 9.249, "c": 11.221}, "sites": [["Mo", "18f", 0.0159, 0.1738, 0.4011], ["Sb", "3a", 0, 0, 0], ["S", "6c", 0, 0, 0.2374], ["S", "18f", 0.0053, 0.3804, 0.2528]], "relaxed_in": "r²SCAN", "starting_structure": "a calculated one from the Materials Project", "slab": {"atoms": 45, "thickness_A": 13.8, "surface_cell": {"a": 6.52, "b": 9.25, "gamma": 90.0}}}, "ground_state": {"method": "r²SCAN", "program": "dft", "energy_above_hull_meV_per_atom": 88, "magnetic_order": "none"}, "run_times": {"this_property": ["The learned potential PET-OMat, first guess at the structure, which DFT may not use (15 atoms): 13 s on 4 vCPUs (AMD EPYC).", "The learned potential PET-OMat, screening and relaxations of candidate slabs, 3 runs (at most 112 atoms): from 72 s (1 face) to 4.4 min (14 faces) on 16 vCPUs, summing to 7.1 min.", "r²SCAN relaxation in a fixed cell, 4 runs (cell with vacuum): from 57 s (45 atoms, 24 k-points, 7 steps) to 2.1 min (60 atoms, 18 k-points, 10 steps) on 16 vCPUs (AMD EPYC), summing to 5.9 min.", "r²SCAN single point, 8 runs: from 36 s (15 atoms, 810 k-points) to 1.9 min (30 atoms, 450 k-points) on 16 vCPUs, summing to 9.5 min.", "Together these used 6.0 vCPU-hours.", "These runs were for 4 cuts of its faces together."]}}